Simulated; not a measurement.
{"formula": "NH4V3O7", "space_group": "P-1", "property": "infrared spectrum", "method": {"name": "r²SCAN+U+rVV10 (U = 1 eV on V), from the harmonic vibrations at Γ and the Born charges, with those charges from Berry phases, and with the electronic permittivity in HSE06", "program": "dft", "known_error": "In our tests of r²SCAN on 200 measured infrared and Raman lines of 41 crystals, half of the frequencies were within 1.6% and nine in ten within 7%, soft ones worst, but no intensity was compared with a measurement; none of those tests was on a magnet."}, "notes": ["In our tests HSE06's electronic permittivity was 5% below the measured one in MnO, and 7 to 25% below PBEsol+U's in four oxides.", "By symmetry, the optical modes are 45Ag, seen in Raman spectra alone; and 42Au, seen in infrared spectra alone.", "Only a few kinds of bond are examined in naming a mode's motion, so it may also stretch others.", "The lines are at their harmonic, transverse frequencies. Stability away from Γ wasn't calculated. Intensities are areas, averaged over directions and for a mole of the formula as it's written. A relative one has the largest as 100, and is null where symmetry forbids the line. Only the main shares of the kinetic energy are given.", "Harmonic stretches of bonds to H lie several per cent above the real ones.", "The remaining notes are on the crystal's structure and ground state.", "r²SCAN+U+rVV10 can choose the wrong magnetic order, or give one to a crystal that really has none.", "A U can give moments to a compound with one d electron that really has none, as it does the metal SrVO₃, and VO₂, whose ions really pair."], "caution": "The crystal's structure or ground state is in some doubt; see the notes after the results.", "structure": {"cell": {"a": 3.712, "b": 8.264, "c": 9.9, "alpha": 92.7, "beta": 100.34, "gamma": 102.78}, "sites": [["N", "2i", 0.0761, 0.2634, 0.4176], ["H", "2i", 0.0539, 0.6496, 0.628], ["H", "2i", 0.1103, 0.8139, 0.5341], ["H", "2i", 0.1713, 0.1978, 0.3461], ["H", "2i", 0.2961, 0.3229, 0.4937], ["V", "2i", 0.286, 0.8486, 0.2305], ["V", "2i", 0.3446, 0.139, 0.0541], ["V", "2i", 0.3875, 0.4388, 0.8283], ["O", "2i", 0.1342, 0.6143, 0.1581], ["O", "2i", 0.1969, 0.8955, 0.9954], ["O", "2i", 0.2599, 0.1862, 0.8289], ["O", "2i", 0.3348, 0.4889, 0.671], ["O", "2i", 0.3703, 0.8481, 0.3961], ["O", "2i", 0.3958, 0.0967, 0.2208], ["O", "2i", 0.4715, 0.3709, 0.0724]], "relaxed_in": "r²SCAN+U+rVV10 (U = 1 eV on V)", "starting_structure": "a calculated one from the Materials Project"}, "values": {"infrared_active_lines": 42, "strongest_line_cm-1": 499, "its_intensity_km_per_mol": 3437, "total_intensity_km_per_mol": 15202, "highest_polar_longitudinal_frequency_cm-1": 3463, "lines": [{"frequency_cm-1": 103, "symmetry": "Ag", "relative_intensity": null, "raman_active": true, "kinetic_energy": "V 60%, O 32%"}, {"frequency_cm-1": 106, "symmetry": "Ag", "relative_intensity": null, "raman_active": true, "kinetic_energy": "V 56%, O 37%"}, {"frequency_cm-1": 110, "symmetry": "Au", "relative_intensity": 1, "raman_active": false, "kinetic_energy": "O 34%, V 32%, N 24%"}, {"frequency_cm-1": 117, "symmetry": "Ag", "relative_intensity": null, "raman_active": true, "kinetic_energy": "V 47%, O 41%"}, {"frequency_cm-1": 132, "symmetry": "Ag", "relative_intensity": null, "raman_active": true, "kinetic_energy": "N 38%, O 35%, V 16%"}, {"frequency_cm-1": 136, "symmetry": "Au", "relative_intensity": 1, "raman_active": false, "kinetic_energy": "O 39%, N 31%, V 20%"}, {"frequency_cm-1": 142, "symmetry": "Au", "relative_intensity": 2, "raman_active": false, "kinetic_energy": "V 77%, O 22%"}, {"frequency_cm-1": 144, "symmetry": "Ag", "relative_intensity": null, "raman_active": true, "kinetic_energy": "V 47%, O 29%, N 19%"}, {"frequency_cm-1": 153, "symmetry": "Au", "relative_intensity": 0, "raman_active": false, "kinetic_energy": "N 38%, O 35%, V 16%"}, {"frequency_cm-1": 158, "symmetry": "Ag", "relative_intensity": null, "raman_active": true, "kinetic_energy": "O 70%, V 25%"}, {"frequency_cm-1": 174, "symmetry": "Ag", "relative_intensity": null, "raman_active": true, "kinetic_energy": "N 57%, H 20%", "motion": "shifts NH₄ groups"}, {"frequency_cm-1": 176, "symmetry": "Au", "relative_intensity": 0, "raman_active": false, "kinetic_energy": "V 61%, O 37%"}, {"frequency_cm-1": 187, "symmetry": "Au", "relative_intensity": 4, "raman_active": false, "kinetic_energy": "O 40%, N 32%, V 15%"}, {"frequency_cm-1": 191, "symmetry": "Au", "relative_intensity": 3, "raman_active": false, "kinetic_energy": "O 63%, V 24%"}, {"frequency_cm-1": 194, "symmetry": "Ag", "relative_intensity": null, "raman_active": true, "kinetic_energy": "V 53%, O 28%"}, {"frequency_cm-1": 204, "symmetry": "Au", "relative_intensity": 4, "raman_active": false, "kinetic_energy": "O 34%, V 31%, N 24%"}, {"frequency_cm-1": 211, "symmetry": "Ag", "relative_intensity": null, "raman_active": true, "kinetic_energy": "V 39%, O 29%, N 25%"}, {"frequency_cm-1": 215, "symmetry": "Ag", "relative_intensity": null, "raman_active": true, "kinetic_energy": "O 49%, V 41%"}, {"frequency_cm-1": 231, "symmetry": "Au", "relative_intensity": 5, "raman_active": false, "kinetic_energy": "O 47%, V 31%, N 16%"}, {"frequency_cm-1": 241, "symmetry": "Ag", "relative_intensity": null, "raman_active": true, "kinetic_energy": "O 58%, V 20%"}, {"frequency_cm-1": 245, "symmetry": "Au", "relative_intensity": 5, "raman_active": false, "kinetic_energy": "O 64%, N 18%"}, {"frequency_cm-1": 256, "symmetry": "Ag", "relative_intensity": null, "raman_active": true, "kinetic_energy": "O 70%, V 18%"}, {"frequency_cm-1": 260, "symmetry": "Ag", "relative_intensity": null, "raman_active": true, "kinetic_energy": "O 55%, H 22%, V 17%"}, {"frequency_cm-1": 262, "symmetry": "Au", "relative_intensity": 2, "raman_active": false, "kinetic_energy": "H 38%, O 32%, V 26%"}, {"frequency_cm-1": 266, "symmetry": "Ag", "relative_intensity": null, "raman_active": true, "kinetic_energy": "O 44%, V 33%, N 15%"}, {"frequency_cm-1": 269, "symmetry": "Ag", "relative_intensity": null, "raman_active": true, "kinetic_energy": "O 49%, H 25%, V 22%"}, {"frequency_cm-1": 272, "symmetry": "Au", "relative_intensity": 3, "raman_active": false, "kinetic_energy": "O 60%, V 27%"}, {"frequency_cm-1": 280, "symmetry": "Au", "relative_intensity": 6, "raman_active": false, "kinetic_energy": "O 52%, H 35%"}, {"frequency_cm-1": 283, "symmetry": "Au", "relative_intensity": 2, "raman_active": false, "kinetic_energy": "O 55%, V 19%, H 18%"}, {"frequency_cm-1": 290, "symmetry": "Ag", "relative_intensity": null, "raman_active": true, "kinetic_energy": "H 61%, O 31%", "motion": "turns NH₄ groups"}, {"frequency_cm-1": 303, "symmetry": "Au", "relative_intensity": 1, "raman_active": false, "kinetic_energy": "H 72%, O 21%", "motion": "turns NH₄ groups"}, {"frequency_cm-1": 304, "symmetry": "Ag", "relative_intensity": null, "raman_active": true, "kinetic_energy": "V 63%, O 34%"}, {"frequency_cm-1": 311, "symmetry": "Ag", "relative_intensity": null, "raman_active": true, "kinetic_energy": "H 61%, O 28%", "motion": "turns NH₄ groups"}, {"frequency_cm-1": 315, "symmetry": "Au", "relative_intensity": 2, "raman_active": false, "kinetic_energy": "O 78%"}, {"frequency_cm-1": 325, "symmetry": "Ag", "relative_intensity": null, "raman_active": true, "kinetic_energy": "O 75%, V 16%"}, {"frequency_cm-1": 328, "symmetry": "Au", "relative_intensity": 12, "raman_active": false, "kinetic_energy": "O 83%, V 16%"}, {"frequency_cm-1": 340, "symmetry": "Au", "relative_intensity": 9, "raman_active": false, "kinetic_energy": "O 83%"}, {"frequency_cm-1": 341, "symmetry": "Ag", "relative_intensity": null, "raman_active": true, "kinetic_energy": "O 76%, V 23%"}, {"frequency_cm-1": 342, "symmetry": "Ag", "relative_intensity": null, "raman_active": true, "kinetic_energy": "O 77%, V 22%"}, {"frequency_cm-1": 373, "symmetry": "Au", "relative_intensity": 10, "raman_active": false, "kinetic_energy": "O 72%, V 26%"}, {"frequency_cm-1": 374, "symmetry": "Ag", "relative_intensity": null, "raman_active": true, "kinetic_energy": "O 78%, V 20%"}, {"frequency_cm-1": 392, "symmetry": "Au", "relative_intensity": 3, "raman_active": false, "kinetic_energy": "V 49%, O 45%"}, {"frequency_cm-1": 412, "symmetry": "Ag", "relative_intensity": null, "raman_active": true, "kinetic_energy": "O 47%, H 34%, V 18%"}, {"frequency_cm-1": 416, "symmetry": "Au", "relative_intensity": 7, "raman_active": false, "kinetic_energy": "H 50%, O 30%, V 19%"}, {"frequency_cm-1": 428, "symmetry": "Ag", "relative_intensity": null, "raman_active": true, "kinetic_energy": "H 50%, O 33%, V 16%"}, {"frequency_cm-1": 430, "symmetry": "Au", "relative_intensity": 5, "raman_active": false, "kinetic_energy": "O 46%, H 41%"}, {"frequency_cm-1": 443, "symmetry": "Ag", "relative_intensity": null, "raman_active": true, "kinetic_energy": "V 46%, O 39%"}, {"frequency_cm-1": 466, "symmetry": "Au", "relative_intensity": 0, "raman_active": false, "kinetic_energy": "O 87%"}, {"frequency_cm-1": 470, "symmetry": "Ag", "relative_intensity": null, "raman_active": true, "kinetic_energy": "O 90%"}, {"frequency_cm-1": 480, "symmetry": "Ag", "relative_intensity": null, "raman_active": true, "kinetic_energy": "O 92%"}, {"frequency_cm-1": 493, "symmetry": "Au", "relative_intensity": 2, "raman_active": false, "kinetic_energy": "O 91%"}, {"frequency_cm-1": 499, "symmetry": "Au", "relative_intensity": 100, "raman_active": false, "kinetic_energy": "O 82%, V 18%", "motion": "stretches V–O"}, {"frequency_cm-1": 501, "symmetry": "Ag", "relative_intensity": null, "raman_active": true, "kinetic_energy": "O 85%, V 15%", "motion": "stretches V–O"}, {"frequency_cm-1": 525, "symmetry": "Ag", "relative_intensity": null, "raman_active": true, "kinetic_energy": "O 98%"}, {"frequency_cm-1": 542, "symmetry": "Au", "relative_intensity": 24, "raman_active": false, "kinetic_energy": "O 82%, V 17%"}, {"frequency_cm-1": 552, "symmetry": "Au", "relative_intensity": 9, "raman_active": false, "kinetic_energy": "O 86%", "motion": "stretches V–O"}, {"frequency_cm-1": 561, "symmetry": "Ag", "relative_intensity": null, "raman_active": true, "kinetic_energy": "O 77%, V 22%"}, {"frequency_cm-1": 561, "symmetry": "Au", "relative_intensity": 4, "raman_active": false, "kinetic_energy": "O 79%, V 20%"}, {"frequency_cm-1": 625, "symmetry": "Ag", "relative_intensity": null, "raman_active": true, "kinetic_energy": "O 95%", "motion": "stretches V–O"}, {"frequency_cm-1": 671, "symmetry": "Au", "relative_intensity": 0, "raman_active": false, "kinetic_energy": "O 95%"}, {"frequency_cm-1": 682, "symmetry": "Ag", "relative_intensity": null, "raman_active": true, "kinetic_energy": "O 83%, V 17%", "motion": "stretches V–O"}, {"frequency_cm-1": 686, "symmetry": "Ag", "relative_intensity": null, "raman_active": true, "kinetic_energy": "O 96%", "motion": "stretches V–O"}, {"frequency_cm-1": 689, "symmetry": "Au", "relative_intensity": 0, "raman_active": false, "kinetic_energy": "O 80%, V 20%", "motion": "stretches V–O"}, {"frequency_cm-1": 812, "symmetry": "Ag", "relative_intensity": null, "raman_active": true, "kinetic_energy": "O 79%, V 21%", "motion": "stretches V–O"}, {"frequency_cm-1": 817, "symmetry": "Au", "relative_intensity": 20, "raman_active": false, "kinetic_energy": "O 76%, V 24%", "motion": "stretches V–O"}, {"frequency_cm-1": 934, "symmetry": "Au", "relative_intensity": 15, "raman_active": false, "kinetic_energy": "O 75%, V 24%", "motion": "stretches V–O"}, {"frequency_cm-1": 952, "symmetry": "Ag", "relative_intensity": null, "raman_active": true, "kinetic_energy": "O 74%, V 25%", "motion": "stretches V–O"}, {"frequency_cm-1": 974, "symmetry": "Au", "relative_intensity": 30, "raman_active": false, "kinetic_energy": "O 76%, V 24%", "motion": "stretches V–O"}, {"frequency_cm-1": 1026, "symmetry": "Ag", "relative_intensity": null, "raman_active": true, "kinetic_energy": "O 74%, V 25%", "motion": "stretches V–O"}, {"frequency_cm-1": 1414, "symmetry": "Au", "relative_intensity": 4, "raman_active": false, "kinetic_energy": "H 87%", "motion": "bends NH₄ groups"}, {"frequency_cm-1": 1419, "symmetry": "Ag", "relative_intensity": null, "raman_active": true, "kinetic_energy": "H 87%", "motion": "bends NH₄ groups"}, {"frequency_cm-1": 1448, "symmetry": "Au", "relative_intensity": 6, "raman_active": false, "kinetic_energy": "H 86%", "motion": "bends NH₄ groups"}, {"frequency_cm-1": 1455, "symmetry": "Ag", "relative_intensity": null, "raman_active": true, "kinetic_energy": "H 87%", "motion": "bends NH₄ groups"}, {"frequency_cm-1": 1467, "symmetry": "Ag", "relative_intensity": null, "raman_active": true, "kinetic_energy": "H 86%", "motion": "bends NH₄ groups"}, {"frequency_cm-1": 1469, "symmetry": "Au", "relative_intensity": 15, "raman_active": false, "kinetic_energy": "H 86%", "motion": "bends NH₄ groups"}, {"frequency_cm-1": 1700, "symmetry": "Au", "relative_intensity": 4, "raman_active": false, "kinetic_energy": "H 100%", "motion": "bends NH₄ groups"}, {"frequency_cm-1": 1705, "symmetry": "Ag", "relative_intensity": null, "raman_active": true, "kinetic_energy": "H 100%", "motion": "bends NH₄ groups"}, {"frequency_cm-1": 1749, "symmetry": "Ag", "relative_intensity": null, "raman_active": true, "kinetic_energy": "H 100%", "motion": "bends NH₄ groups"}, {"frequency_cm-1": 1750, "symmetry": "Au", "relative_intensity": 2, "raman_active": false, "kinetic_energy": "H 100%", "motion": "bends NH₄ groups"}, {"frequency_cm-1": 3210, "symmetry": "Au", "relative_intensity": 13, "raman_active": false, "kinetic_energy": "H 97%", "motion": "stretches N–H"}, {"frequency_cm-1": 3211, "symmetry": "Ag", "relative_intensity": null, "raman_active": true, "kinetic_energy": "H 97%", "motion": "stretches N–H"}, {"frequency_cm-1": 3264, "symmetry": "Ag", "relative_intensity": null, "raman_active": true, "kinetic_energy": "H 93%", "motion": "stretches N–H"}, {"frequency_cm-1": 3265, "symmetry": "Au", "relative_intensity": 54, "raman_active": false, "kinetic_energy": "H 93%", "motion": "stretches N–H"}, {"frequency_cm-1": 3290, "symmetry": "Au", "relative_intensity": 27, "raman_active": false, "kinetic_energy": "H 91%", "motion": "stretches N–H antisymmetrically"}, {"frequency_cm-1": 3291, "symmetry": "Ag", "relative_intensity": null, "raman_active": true, "kinetic_energy": "H 91%", "motion": "stretches N–H antisymmetrically"}, {"frequency_cm-1": 3446, "symmetry": "Ag", "relative_intensity": null, "raman_active": true, "kinetic_energy": "H 93%", "motion": "stretches N–H antisymmetrically"}, {"frequency_cm-1": 3450, "symmetry": "Au", "relative_intensity": 26, "raman_active": false, "kinetic_energy": "H 93%", "motion": "stretches N–H antisymmetrically"}]}, "ground_state": {"method": "r²SCAN+U+rVV10", "program": "dft", "energy_above_hull_meV_per_atom": 40, "magnetic_order": "ferromagnetic", "kind_of_order_is_decided_in_this_method": false}, "notes_on_the_results": {"notes": ["For one entry of the Born tensor of the site O7, r²SCAN+U+rVV10 gives −0.72 e and HSE06 gives −2.87 e. So large a difference is rare in our runs, and either calculation's Born charges may be far off, as may any figure that rests on them.", "The Born charges, as means over directions and each element's atoms, are −0.76 for N, 0.57 for H, 3.84 for V and −1.86 for O. A line's dipole needn't follow from the mean Born charges, since their principal values run from −1.25 to −0.39 for N, from 0.18 to 1.40 for H, from 2.14 to 6.19 for V and from −4.81 to −0.51 for O.", "The remaining notes are on the crystal's structure and ground state.", "The crystal's relaxation began in space group C2/m with 30 atoms in the primitive cell, and didn't keep that symmetry.", "The magnetic order is undecided, since an order that lay near or below parallel spins in rougher runs has no final run on this structure."]}, "run_times": {"this_property": ["r²SCAN+U+rVV10 finite-difference Γ-point phonons with their ground state (30 atoms, 96 k-points, spin-polarised): 63 min on 16 vCPUs (Intel Xeon).", "r²SCAN+U+rVV10 single point with Berry-phase polarisation, 91 runs (30 atoms, 200 k-points, spin-polarised): 42 s to 3.7 min each on 16 vCPUs, summing to 2.5 h.", "HSE06 single point (30 atoms, 36 k-points, spin-polarised): 13 min on 16 vCPUs (Intel Xeon).", "HSE06 DFPT permittivity and Born charges with their ground state (30 atoms, 36 k-points, further k-points of its own for the field's response, spin-polarised): 17 min on 32 vCPUs (Intel Xeon).", "Together these used 69 vCPU-hours."]}}